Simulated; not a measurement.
{"formula": "U3Np2P2", "space_group": "C2/m", "property": "orbital make-up of the electronic states", "method": {"name": "r²SCAN, with Löwdin's projections of the states", "program": "our DFT code", "known_error": "In our tests on 61 crystals, our DFT code and VASP agreed within 0.05 eV on a centre and 1 point on a share nine times in ten, but another choice of orbitals often changes a share by 10 to 60% of itself, and typically moves a centre by 0.1 eV, or by 0.3 for an early metal's d and 0.7 for a metal's p."}, "notes": ["Our DFT code projects the states on free atoms' orbitals, made orthogonal by Löwdin's method, and our own script averages over energy, so counts and shares are approximate.", "A shell's centre is the mean energy of the middle 80% of its filled states, over all its element's atoms, and its marks are the means around their 10% and 90% points. Its count includes its share of the bonds, so a formally empty shell has one too.", "Energies are from the Fermi level, and states are counted down to −12 eV, or −17 for U 6d, Np 6d and P 3p. A shell may have gaps between its marks, so its centre is a mean and needn't be a level. Weight in a distant band can pull a mark far out, and the centre too.", "In reality the 5f states of U and Np are much changed by spin–orbit coupling and by correlation, which are left out, so their figures are only a rough guide.", "Densities of states are of both spins, and are converged to about 5%, except beside narrow peaks and in dips. Those at the Fermi level are averaged over about 0.1 eV, so beside a steep edge they take in its tail.", "The rest of the states lies in shells that aren't named, such as most elements' outer s, or in no orbital, as between the atoms. Most metals' empty p shells aren't projected on, so their neighbours' counts and shares take in part of that weight.", "The d shells of U and Np are wide enough to take in part of the neighbours' states, so their weight in the filled states and at the Fermi level can be too high.", "The remaining notes are on the crystal's structure and ground state.", "A partly filled 5f shell has several states in r²SCAN, and a calculation can end in one that is up to 0.1 eV per atom above the lowest, with another gap and another ranking of the magnetic orders. In our tests, r²SCAN's volumes for metals with moments on uranium, plutonium or americium ran from 6% too small to 15% too large.", "The ground state's moments on uranium and neptunium are the spins alone, without the orbital moments that spin–orbit coupling brings. The real moments on uranium and neptunium, and their order, may be quite different, and in many such metals they vanish.", "DFT can miss strong correlation in the 5f bands of uranium and neptunium, so the real states at the Fermi level may be quite different.", "r²SCAN can give a metal moments that are too large, or that the real one lacks, and can choose the wrong order."], "caution": "The crystal's structure or ground state is in some doubt; see the notes after the results.", "values": {"filled_shells": {"U 6d": {"electrons_per_atom": 2.6, "centre_eV": -2.77, "lower_mark_eV": null, "upper_mark_eV": -0.7}, "U 5f": {"electrons_per_atom": 3.1, "centre_eV": -0.9, "lower_mark_eV": -2.6, "upper_mark_eV": -0.2}, "Np 6d": {"electrons_per_atom": 2.5, "centre_eV": null, "lower_mark_eV": null, "upper_mark_eV": -0.9}, "Np 5f": {"electrons_per_atom": 4.4, "centre_eV": -0.98, "lower_mark_eV": -2.3, "upper_mark_eV": -0.3}, "P 3p": {"electrons_per_atom": 3.1, "centre_eV": -3.64, "lower_mark_eV": -4.7, "upper_mark_eV": -1.8}}, "states_at_the_fermi_level_per_eV_per_atom": 0.81, "mean_states_per_eV_per_atom_in_ranges_from_the_fermi_level": {"−1.5 to 0 eV": 1.74, "−0.3 to 0 eV": 1.66, "0 to 0.3 eV": 1.1, "0 to 1.5 eV": 1.97}, "shares_at_the_fermi_level_percent": {"U 5f": 44, "Np 5f": 34, "U 6d": 12, "Np 6d": 4, "P 3p": 2, "the rest": 3}, "states_at_the_fermi_level_per_eV_per_atom_of_its_element": {"U 6d": 0.24, "U 5f": 0.84, "Np 6d": 0.1, "Np 5f": 0.98, "P 3p": 0.055}}, "structure": {"cell": {"a": 10.836, "b": 3.78, "c": 6.873, "beta": 101.18}, "sites": [["U", "2a", 0, 0, 0], ["U", "4i", 0.3547, 0, 0.2286], ["Np", "4i", 0.1136, 0, 0.5223], ["P", "4i", 0.3472, 0, 0.7773]], "relaxed_in": "r²SCAN", "starting_structure": "a calculated one from the Alexandria database"}, "ground_state": {"method": "r²SCAN", "program": "our DFT code", "energy_above_hull_meV_per_atom": 212, "magnetic_order": "antiferromagnetic"}, "notes_on_the_results": {"notes": ["Part of Np 6d lies far down, among the s bands, which pull its lower mark down to −8.3 eV, and can pull its centre too, which comes out at −2.87 eV, so neither is given as a value.", "Part of U 6d lies far down, among the s bands, which pull its lower mark down to −7.5 eV, so that isn't given as a value.", "Within 1.5 eV of the Fermi level the density of states, per eV and atom and averaged over about 0.1 eV, is highest (2.88) at the upper end of that range. Within 1.5 eV of the Fermi level it is lowest (0.81) at the Fermi level.", "The remaining notes are on the crystal's structure and ground state.", "Spin–orbit coupling takes the ground state's density of states at the Fermi level from 0.81 to 1.41 per eV per atom. So large a change may come from a sharp peak, and is then unreliable."]}, "run_times": {"this_property": ["Our DFT code, r²SCAN single point with density of states (14 atoms, 10×10×10 k-mesh, 18×18×18 k-mesh for the density of states, spin-polarised): 13 min on 16 vCPUs (Intel Xeon)."]}}